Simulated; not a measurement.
{"formula": "Tl5In2GaSe8", "space_group": "P-42m", "property": "electric field gradients and quadrupole couplings", "method": {"name": "r²SCAN+rVV10", "program": "dft", "known_error": "In our tests on 74 crystals, 83 quadrupole couplings of various elements lay typically 10% from the measured ones, and within 25% four times in five, though small ones can be far off."}, "notes": ["The gradients are for atoms at rest. Vzz is the tensor's principal value of largest size. A coupling is the size of eQVzz/h, for the isotope's tabulated quadrupole moment Q (Stone, IAEA, INDC(NDS)-0833, 2021). A site's number counts its element's sites in the structure's order.", "Spin–orbit coupling is left out, which can move the gradients at and beside Tl and In. In our tests it moved some heavy elements' by next to nothing, and Bi's in Bi₂Se₃ by over half.", "We haven't compared a gradient at Tl1, Tl2 and Tl3 with measurement, so the known error doesn't cover it.", "The remaining notes are on the crystal's structure and ground state.", "Without spin–orbit coupling, a narrow gap in r²SCAN+rVV10 of a compound of Sb, Te, Hg or Tl can be too wide as well as too narrow."], "structure": {"cell": {"a": 8.051, "c": 6.788}, "sites": [["Tl", "1a", 0, 0, 0], ["Tl", "2e", 0.5, 0, 0], ["Tl", "2f", 0.5, 0, 0.5], ["In", "1c", 0, 0, 0.5], ["In", "1d", 0.5, 0.5, 0], ["Ga", "1b", 0.5, 0.5, 0.5], ["Se", "4n", 0.1783, 0.1783, 0.2566], ["Se", "4n", 0.3346, 0.3346, 0.7322]], "relaxed_in": "r²SCAN+rVV10", "starting_structure": "a calculated one, made by putting other elements into a structure from the Materials Project or the Crystallography Open Database and relaxing it with the learned potential PET-OMat"}, "values": {"sites": {"Tl1": {"Vzz_1e21_V_per_m2": -7.13, "asymmetry": 0.0}, "Tl2": {"Vzz_1e21_V_per_m2": -1.88, "asymmetry": 0.49}, "Tl3": {"Vzz_1e21_V_per_m2": 4.02, "asymmetry": 0.18}, "In1": {"Vzz_1e21_V_per_m2": -2.12, "asymmetry": 0.0, "isotope": "115In", "quadrupole_coupling_size_MHz": 39.5, "highest_NQR_line_MHz": 6.59}, "In2": {"Vzz_1e21_V_per_m2": -6.31, "asymmetry": 0.0, "isotope": "115In", "quadrupole_coupling_size_MHz": 118, "highest_NQR_line_MHz": 19.6}, "Ga": {"Vzz_1e21_V_per_m2": -1.82, "asymmetry": 0.0, "Vzz_axis": "along c", "isotope": "69Ga", "quadrupole_coupling_size_MHz": 7.53, "highest_NQR_line_MHz": 3.76}, "Se1": {"Vzz_1e21_V_per_m2": -20.7, "asymmetry": 0.47}, "Se2": {"Vzz_1e21_V_per_m2": -18.3, "asymmetry": 0.79}}}, "ground_state": {"method": "r²SCAN+rVV10", "program": "dft", "energy_above_hull_meV_per_atom": 7, "magnetic_order": "none"}, "notes_on_the_results": {"notes": ["By Löwdin's projections, Ga's p orbital along the axis of Vzz holds 0.56 electrons, and the two across it 0.57 each on average. These counts move charge from anions to cations, so they compare only between sites with like neighbours, and to about 0.03 electron. In our tests an imbalance of under 0.2 electron followed the gradient poorly."]}, "run_times": {"this_property": ["r²SCAN+rVV10 single point with electric field gradients (16 atoms, 96 k-points): 62 s on 4 vCPUs (Intel Xeon).", "r²SCAN+rVV10 single point (16 atoms, 96 k-points): 89 s on 4 vCPUs (Intel Xeon).", "Together these used 10 vCPU-minutes."]}}